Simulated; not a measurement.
{"series": "Reduction of V(V) with n × chloride, at a net charge of −1, to V(IV), with no proton", "what_changes": "the number of ligands, n", "about": "These values are gathered from the members' own records, and the series may have further members that aren't given here. A pair of members is compared in the methods that have both. The methods disagree on it if two put it in opposite orders, each by more than any stated margin, and it's otherwise too close to tell if one is within that margin. Signs are counted likewise. A percentage is null where the mean size is within the margin. Agreement between methods doesn't show that they're right.", "quantities": [{"quantity": "standard potential against the hydrogen electrode, in V, with 12 outer waters", "methods_and_checks": ["Single points in def2-TZVPD and SMD water, with any CCSD(T) in a local approximation (DLPNO) and near its basis limit, on B3LYP-D4's structures and vibrations of the lowest forms that a learned potential proposed, at 25 °C. Any CCSD(T) has ωB97M-V's outer waters. All methods share their arrangements, which scatter by about 6 kJ/mol a solute, so small differences between members may be chance. Against 76 potentials that were measured, or follow from measured constants, ωB97M-V's values with 12 outer waters were 0.20 V off on average (34% of their mean size), with a mean error of +0.12. The other methods' average misses were: PBE0-D3(BJ) 0.19, r²SCAN-D4 0.31, CCSD(T) 0.08 (on 12). Between like-charged cases that differ only in the ion or the ligand, the 104 changes were off by 35% of their measured mean size, and 96% of the 83 of 0.2 V or more had the right sign. Within one oxidation state, the 46 changes were off by 14% of their measured mean size, and 100% of the 35 of 0.2 V or more had the right sign. The check of ωB97M-V, whose marks were 0.3 V, 50% and 85%, was passed."], "members": [{"member": "n = 1", "note": "[VO₂Cl(OH)]⁻ + H₂O + e⁻ ⇌ [VOCl(OH)₃]²⁻.", "ωB97M-V": 0.28, "PBE0-D3(BJ)": 0.1, "r²SCAN-D4": -0.39}, {"member": "n = 2", "note": "[VO₂Cl₂]⁻ + H₂O + e⁻ ⇌ [VOCl₂(OH)₂]²⁻.", "ωB97M-V": 0.78, "PBE0-D3(BJ)": 0.56, "r²SCAN-D4": 0.13}], "agreement": {"margin": 0.05, "all methods": {"on_each_member's_sign": {"agree": 1, "disagree": 1}, "on_each_pair's_order": {"agree": 1, "disagree": 0}}, "PBE0-D3(BJ) against ωB97M-V": {"on_each_member's_sign": {"agree": 2, "disagree": 0}, "on_each_pair's_order": {"agree": 1, "disagree": 0}, "mean_difference": -0.2, "mean_absolute_difference_as_percent_of_the_mean_size": 37.7, "mean_absolute_difference_in_changes_between_members_as_percent_of_their_mean_size": 8.0}, "r²SCAN-D4 against ωB97M-V": {"on_each_member's_sign": {"agree": 1, "disagree": 1}, "on_each_pair's_order": {"agree": 1, "disagree": 0}, "mean_difference": -0.66, "mean_absolute_difference_as_percent_of_the_mean_size": 124.5, "mean_absolute_difference_in_changes_between_members_as_percent_of_their_mean_size": 4.0}}}, {"quantity": "standard potential against the hydrogen electrode, in V, with no outer waters", "methods_and_checks": ["Single points in def2-TZVPD and SMD water, with any CCSD(T) in a local approximation (DLPNO) and near its basis limit, on B3LYP-D4's structures and vibrations of the lowest forms that a learned potential proposed, at 25 °C. Each species' form was chosen by ωB97M-V, allowing for outer waters, and so needn't be its lowest without them, or in another method. Against 76 potentials that were measured, or follow from measured constants, ωB97M-V's values with no outer waters were 0.47 V off on average (83% of their mean size), with a mean error of +0.43. The other methods' average misses were: PBE0-D3(BJ) 0.36, r²SCAN-D4 0.27, LC-ωPBE-D3(BJ) 0.44, CCSD(T) 0.29 (on 12). Between like-charged cases that differ only in the ion or the ligand, the 104 changes were off by 29% of their measured mean size, and 99% of the 83 of 0.2 V or more had the right sign. Within one oxidation state, the 46 changes were off by 18% of their measured mean size, and 100% of the 35 of 0.2 V or more had the right sign. The check of ωB97M-V, whose marks were 0.3 V, 50% and 85%, was missed."], "members": [{"member": "n = 1", "note": "[VO₂Cl(OH)]⁻ + H₂O + e⁻ ⇌ [VOCl(OH)₃]²⁻.", "ωB97M-V": -0.02, "PBE0-D3(BJ)": -0.37, "r²SCAN-D4": -0.76, "LC-ωPBE-D3(BJ)": -0.24}, {"member": "n = 2", "note": "[VO₂Cl₂]⁻ + H₂O + e⁻ ⇌ [VOCl₂(OH)₂]²⁻.", "ωB97M-V": 0.36, "PBE0-D3(BJ)": 0.0, "r²SCAN-D4": -0.4, "LC-ωPBE-D3(BJ)": 0.14}], "agreement": {"margin": 0.05, "all methods": {"on_each_member's_sign": {"agree": 0, "disagree": 1, "too_close_to_tell": 1}, "on_each_pair's_order": {"agree": 1, "disagree": 0}}, "PBE0-D3(BJ) against ωB97M-V": {"on_each_member's_sign": {"agree": 0, "disagree": 0, "too_close_to_tell": 2}, "on_each_pair's_order": {"agree": 1, "disagree": 0}, "mean_difference": -0.355, "mean_absolute_difference_as_percent_of_the_mean_size": 186.8, "mean_absolute_difference_in_changes_between_members_as_percent_of_their_mean_size": 2.6}, "r²SCAN-D4 against ωB97M-V": {"on_each_member's_sign": {"agree": 0, "disagree": 1, "too_close_to_tell": 1}, "on_each_pair's_order": {"agree": 1, "disagree": 0}, "mean_difference": -0.75, "mean_absolute_difference_as_percent_of_the_mean_size": 394.7, "mean_absolute_difference_in_changes_between_members_as_percent_of_their_mean_size": 5.3}, "LC-ωPBE-D3(BJ) against ωB97M-V": {"on_each_member's_sign": {"agree": 1, "disagree": 0, "too_close_to_tell": 1}, "on_each_pair's_order": {"agree": 1, "disagree": 0}, "mean_difference": -0.22, "mean_absolute_difference_as_percent_of_the_mean_size": 115.8, "mean_absolute_difference_in_changes_between_members_as_percent_of_their_mean_size": 0.0}}}]}